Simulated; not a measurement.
{"formula": "RaLa3Ni2O8", "space_group": "Amm2", "property": "refractive index and optical absorption", "method": {"name": "r²SCAN+U by independent particles, moved to HSE06's gap, without excitons, local fields, phonons or spin–orbit coupling", "program": "dft", "known_error": "We have no test on magnets, and in our tests on 54 other crystals with direct gaps over 1.2 eV, it missed the refractive index measured below the gap by 3% on average."}, "notes": ["HSE06 can hold up moments and open a false gap in a compound that is really a metal, as many with one d electron or a mixed valence are.", "The onsets share the error of HSE06's gap. In our tests on 44 magnetic insulators of 3d metals, HSE06 missed the measured gap, mostly an edge of absorption, by 0.7 eV on average, and was usually too wide.", "Coordinates of k are in the reciprocal axes of the conventional cell.", "The remaining notes are on the crystal's structure and ground state.", "Nearly all the compounds of Ra from which the hull is built are copies of like elements' compounds, so a missing competing phase is likelier than usual.", "In our tests on oxides of divalent Mn or Ni, the gap in r²SCAN with a U was mostly too narrow, by up to 1.8 eV.", "r²SCAN+U can choose the wrong magnetic order, or give one to a crystal that really has none."], "caution": "Some of these results are doubtful; see the notes after them.", "values": {"refractive_index_at_long_wavelengths": 2.62, "electronic_permittivity": 6.92, "refractive_index_at_589_nm": 1.74, "refractive_index_at_589_nm_by_polarisation": {"along a": 1.47, "along b": 1.39, "along c": 2.37}, "birefringence_at_long_wavelengths": 0.595, "birefringence_at_589_nm": 0.985, "abbe_number": null, "onset_of_direct_absorption_at_1_per_μm_eV": 1.37, "onset_above_band_gap_eV": 0.01, "onset_of_direct_absorption_at_10_per_μm_eV": 1.52, "direct_absorption_at_589_nm_per_μm": 34, "efficiency_of_an_ideal_solar_cell_0.5_μm_thick_by_direct_absorption_percent": 33.3}, "structure": {"cell": {"a": 5.515, "b": 5.469, "c": 12.919}, "sites": [["Ra", "2a", 0, 0, 0], ["La", "2a", 0, 0, 0.2812], ["La", "2b", 0.5, 0, 0.5089], ["La", "2b", 0.5, 0, 0.7848], ["Ni", "2a", 0, 0, 0.6442], ["Ni", "2b", 0.5, 0, 0.1431], ["O", "2a", 0, 0, 0.4686], ["O", "2a", 0, 0, 0.7995], ["O", "2b", 0.5, 0, 0.3283], ["O", "2b", 0.5, 0, 0.9709], ["O", "8f", 0.2642, 0.2517, 0.1531]], "relaxed_in": "r²SCAN+U (U = 2.4 eV on Ni)", "starting_structure": "a guess, made by putting other elements into another crystal's structure, with its cell estimated from like compounds, by learned potentials and a fit to DFT's volumes"}, "ground_state": {"method": "r²SCAN+U", "program": "dft", "energy_above_hull_meV_per_atom": 36, "magnetic_order": "ferromagnetic", "kind_of_order_is_decided_in_this_method": false}, "notes_on_the_results": {"notes": ["Every transition is moved up by 0.86 eV, which makes the least direct gap 1.37 eV, as in HSE06. That is also its band gap, to within 0.02 eV.", "The transition across r²SCAN+U's least direct gap, at the zone-boundary point k = (0, 0.5, 0.5), is allowed: its Kane energy 2|p|²/m is 1.29 eV, as a mean over polarisations (0.00 along a, 3.9 along b and 0.00 along c).", "Some polarisation reaches 1 per μm at 1.37 eV, and at 1.77 eV all of them do, a spread of 0.40 eV. By axis, it is first reached at 1.43 eV along a, 1.37 eV along b and 1.77 eV along c.", "Up to 8 eV, the mean ε₂, smoothed by 0.1 eV, has peaks of 10 at 1.9 eV and 1.4 at 4.2 eV.", "Light of 589 nm lies above the direct gap, so the index there is the real part of a complex one, which we haven't tested and which can change fast with the wavelength. The mean index doesn't rise from 656 nm to 486, where it is 3.01 and 1.64, so it has no Abbe number.", "The mean indices, the absorption, its onsets and the efficiency are from n and k averaged over the three principal polarisations, whose permittivities are the eigenvalues of the complex tensor. The electronic permittivity is the mean of those eigenvalues in the static limit, and so needn't be the mean index squared. At 589 nm the three polarisations have indices of 1.39, 1.47 and 2.37, and coefficients 4πk/λ of 48, 52 and 1.1 per μm. Where the polarisations differ much, a real film or powder can be far from their mean, depending on its grains' size and orientation. Strong transitions at lower photon energies push at least one polarisation's ε₁ near or below zero there. Local fields and those transitions' lifetimes would move and weaken that resonance, so the values at this wavelength are only rough.", "Sunlight (AM1.5G) offers 34.3 mA/cm² above the band gap of 1.36 eV, of which a film 500 nm thick on a mirror, with no reflection at its front, absorbs 33.9. With only the radiative loss of a perfect absorber with that gap, a film's efficiency would be 33.3%. That is as uncertain as the absorption near the edge.", "The shift exceeds the gap that it corrects, so the strength of the absorption near the edge is uncertain. Where that absorption is strong, the index is uncertain too, even at long wavelengths. In a magnet one shift for all transitions is crude, and those within an ion's own shell, which colour many such crystals, are missing. r²SCAN+U misplaces the f levels of La, so the transitions from or to them are unreliable.", "The remaining notes are on the crystal's structure and ground state.", "The magnetic order is undecided, since the lowest states are too close to rank with confidence."]}, "run_times": {"this_property": ["HSE06 single point with band energies (14 atoms, 36 k-points, bands at 7 k-points, spin-polarised): 38 s on 32 vCPUs (Intel Xeon).", "r²SCAN+U single point with independent-particle optics, 2 runs (14 atoms, 200 k-points, spin-polarised): 88 s (1 k-point for the optics, 70 empty bands) and 12 min (94 empty bands, k·p interpolation between the k-points) on 16 vCPUs.", "Together these used 3.8 vCPU-hours."]}}